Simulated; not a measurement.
{"material": "amorphous SiO₂/largely crystalline HfO₂ with an oxide layer of 50% Ce and 50% Li", "family": "dipole layers between amorphous silica and largely crystalline hafnia", "design": {"dopant": "Li", "codopant": "Ce", "share": 50}, "added_cations_1e14_per_cm2": {"Ce": 3.63, "Li": 3.63}, "method": "Learned potentials made this structure. NEP89 quenched the two films, and PET-MAD relaxed them, and then, with every mass set to 25 u, melted the middle of the stack at 5000 K, held it at 3200 K for 4.5 ps, cooled it to 1400 K in 9 ps and then to 100 K, and relaxed it. r²SCAN at 500 eV (PAW, Γ point, dipole correction) then relaxed it for up to 12 steps, towards 0.12 eV/Å. Atoms tagged 0 stayed where the potentials put them, and those tagged 2 moved as one body. The undoped stacks' and crystalline oxides' values were calculated beforehand in the DFT code, with the same PAW files. A threshold shift is the vacuum step of a blank, which is the same stack with a layer of HfO₂, less this stack's.", "check_against_measurements": "This method missed its check: for six elements, differences between mean shifts were 0.32 V off, where 0.25 was allowed and predicting no change gives 0.44. That supports a large change's direction, and not its size. The other quantities are unchecked. No measured shift was compared for Ce. No measured shift was compared for Li.", "limits": "There is no silicon channel, gate metal or fixed charge, and the layer was put at the interface by hand. The potentials have no explicit long-range electrostatics. PET-MAD's energies favour large dipoles more than r²SCAN's do, so it probably exaggerates differences between layers. The slab's free faces can set its gap. The melt's height is fixed by an assumed volume for each oxide, which the added thickness mostly repeats.", "note": "This is one small glass. Its step scatters from glass to glass by 0.6 to 1.2 V, depending on the layer, so only the mean of many is a prediction. A state's shares are as the DFT code divides it among the atoms, and another division would give other shares.", "zero_of_the_shifts": "The blank only adds HfO₂ to HfO₂, which should shift nothing, yet its vacuum step lies 0.26 ± 0.05 V from that of the stack with no layer, for an unknown cause. So the zero of these shifts is unsure by about that much, and those from the blank were mostly more negative than the measured ones.", "threshold_shift_of_all_cells_V": {"mean": -0.729, "standard_error": 0.064, "cells": 121, "mean_from_the_stack_with_no_layer": -0.467}, "r2SCAN": {"vacuum_step_hafnia_less_silica_eV": 0.1, "slab_gap_eV": 0.293, "highest_filled_state_shares": {"O": 0.96, "Si": 0.0, "Hf": 0.04, "Li": 0.0, "Ce": 0.0}, "lowest_empty_state_shares": {"O": 0.03, "Si": 0.0, "Hf": 0.0, "Li": 0.0, "Ce": 0.96}, "threshold_shift_V": -1.78, "largest_force_left_eV_per_angstrom": 0.094, "dopants": {"Ce": {"effective_coordination_number": 5.36, "oxygen_bond_angstrom": 2.267, "share_of_its_oxygens_on_Si": 0.45, "share_of_its_oxygens_on_Hf": 0.64}, "Li": {"effective_coordination_number": 3.42, "oxygen_bond_angstrom": 1.99, "share_of_its_oxygens_on_Si": 0.67, "share_of_its_oxygens_on_Hf": 0.47}}, "Si_O_Si_bridges": 40, "oxygens_on_one_Si": 16, "O_O_bonds": 0}, "structure_from_the_learned_potentials": {"cell_angstrom": [10.5, 10.5, 29.0], "elements": "O O Si O O Si O Si Si O O O Si O O O O O O O O O O Si O O O O O Si Si O Si Si O O O O Si O O O O Si Si O Si Si Si O O Si Si O Si O O O Si O O O Si O Si O O Si O O O Si O O Hf O O O Hf O Hf O O O O O O Hf O O Hf O O O O O Hf O Hf O Hf O Hf O Hf Hf O Hf Hf Hf O Hf O O Hf O O Hf O Hf O Hf O O O O O O O O Hf Hf O Hf O O O O Hf O Hf O O O Li Li Ce Ce O O Ce O Li O Ce O O O O O O Li", "tags": "101110010000011110111100011001100101111000100010100000101101001000011010121221211211122112111121122211222212222121212122112212211112111222211212111111111111111111", "positions_angstrom": [[7.481, 8.848, 11.623], [4.267, 9.809, 8.95], [3.459, 1.544, 11.675], [1.347, 4.897, 12.133], [1.791, 8.64, 13.058], [1.011, 0.326, 6.903], [6.202, 9.382, 7.029], [8.628, 9.745, 12.298], [4.406, 6.244, 7.371], [1.91, 1.123, 5.801], [3.037, 5.492, 7.762], [6.726, 3.792, 5.342], [10.164, 8.204, 6.79], [1.152, 6.542, 10.123], [0.905, 3.429, 14.316], [4.212, 8.317, 11.876], [7.554, 2.216, 11.704], [7.624, 4.59, 7.76], [2.203, 9.319, 10.574], [7.693, 7.294, 16.831], [0.29, 0.778, 15.053], [3.407, 4.386, 13.982], [8.337, 10.475, 8.02], [10.288, 6.881, 9.331], [7.386, 8.302, 9.068], [1.86, 4.061, 9.554], [10.095, 2.421, 11.672], [5.408, 3.419, 7.623], [9.9, 5.67, 8.325], [2.88, 9.186, 12.068], [7.363, 7.144, 18.454], [10.489, 1.35, 7.608], [3.357, 1.663, 6.328], [2.033, 5.306, 10.685], [8.288, 2.269, 6.688], [2.426, 2.624, 12.266], [2.649, 3.861, 19.147], [6.785, 5.696, 18.806], [7.566, 7.655, 10.542], [9.252, 4.658, 5.838], [2.946, 2.609, 7.609], [0.332, 9.541, 6.177], [3.385, 0.189, 12.514], [2.288, 4.052, 7.937], [7.985, 3.82, 6.37], [8.599, 2.178, 9.324], [8.883, 1.738, 10.878], [4.647, 9.438, 7.409], [2.8, 10.281, 9.449], [0.233, 6.815, 6.155], [1.908, 10.267, 8.127], [6.268, 4.406, 8.613], [8.918, 1.454, 7.926], [4.84, 5.424, 6.006], [2.047, 3.892, 13.272], [10.433, 8.205, 8.404], [6.532, 6.564, 11.074], [6.333, 3.782, 10.051], [7.622, 9.087, 7.683], [9.128, 7.02, 10.498], [4.16, 0.255, 6.556], [5.475, 5.844, 8.58], [6.224, 3.078, 11.47], [4.175, 7.852, 7.162], [10.364, 5.351, 6.793], [8.543, 8.26, 6.63], [1.026, 4.237, 6.936], [7.211, 4.645, 13.843], [3.569, 5.568, 10.976], [4.233, 2.712, 5.412], [9.123, 0.142, 11.0], [5.255, 3.833, 6.027], [2.869, 1.264, 10.162], [6.805, 0.736, 23.598], [9.676, 0.621, 17.036], [6.808, 4.236, 23.608], [1.554, 0.734, 23.599], [8.021, 0.266, 18.133], [2.849, 9.477, 23.23], [5.055, 1.147, 17.664], [9.816, 7.813, 17.176], [9.575, 2.484, 21.839], [3.118, 9.325, 17.979], [4.175, 7.362, 14.62], [3.102, 1.803, 15.921], [9.246, 7.736, 23.651], [6.853, 5.983, 21.646], [4.321, 2.348, 19.188], [5.22, 3.987, 20.042], [6.85, 9.486, 21.641], [4.811, 5.333, 18.599], [0.284, 9.466, 17.86], [2.463, 9.405, 15.494], [5.774, 9.416, 16.604], [6.854, 2.493, 21.644], [0.362, 2.147, 17.595], [1.48, 5.892, 19.486], [1.602, 5.98, 21.646], [2.852, 2.48, 23.232], [6.806, 7.737, 23.6], [6.251, 10.2, 18.619], [4.828, 6.513, 16.905], [8.101, 9.483, 23.225], [4.322, 9.479, 21.839], [0.188, 0.734, 22.125], [8.102, 2.482, 23.229], [5.446, 0.829, 20.047], [8.102, 5.983, 23.231], [2.85, 5.978, 23.234], [0.187, 7.733, 22.125], [3.995, 7.73, 23.656], [3.905, 0.03, 16.335], [4.0, 4.229, 23.658], [5.386, 0.924, 14.958], [5.436, 7.731, 22.128], [0.904, 7.805, 20.001], [4.324, 5.981, 21.846], [0.549, 9.295, 14.491], [1.554, 7.73, 23.601], [0.191, 4.234, 22.129], [0.316, 0.667, 19.995], [1.632, 9.678, 19.437], [9.246, 0.731, 23.65], [9.573, 9.484, 21.833], [8.409, 1.573, 15.749], [3.994, 0.725, 23.652], [1.604, 2.49, 21.645], [4.684, 3.694, 17.473], [8.895, 7.223, 18.973], [6.348, 8.243, 19.077], [7.155, 10.435, 15.154], [5.441, 4.233, 22.133], [2.697, 1.154, 19.323], [1.116, 2.523, 19.423], [9.114, 9.405, 15.889], [4.327, 2.483, 21.845], [1.6, 9.481, 21.642], [9.25, 4.231, 23.652], [5.436, 0.731, 22.126], [6.144, 4.22, 12.612], [5.991, 7.507, 15.52], [1.557, 4.233, 23.607], [0.188, 4.305, 19.985], [9.574, 5.983, 21.842], [8.259, 5.62, 20.242], [1.185, 2.587, 10.7], [2.736, 7.423, 16.522], [4.845, 6.473, 12.505], [8.753, 4.609, 13.427], [0.524, 7.587, 15.506], [4.77, 3.021, 15.423], [0.836, 6.44, 17.656], [9.688, 6.378, 12.608], [3.261, 6.549, 18.936], [9.452, 2.41, 13.986], [9.714, 8.799, 13.0], [6.716, 8.805, 14.225], [6.606, 6.089, 14.196], [4.939, 2.133, 11.597], [6.879, 3.556, 14.974], [8.214, 0.378, 13.416], [1.35, 2.285, 15.891]]}, "structure_after_r2SCAN": {"cell_angstrom": [10.5, 10.5, 29.0], "elements": "O O Si O O Si O Si Si O O O Si O O O O O O O O O O Si O O O O O Si Si O Si Si O O O O Si O O O O Si Si O Si Si Si O O Si Si O Si O O O Si O O O Si O Si O O Si O O O Si O O Hf O O O Hf O Hf O O O O O O Hf O O Hf O O O O O Hf O Hf O Hf O Hf O Hf Hf O Hf Hf Hf O Hf O O Hf O O Hf O Hf O Hf O O O O O O O O Hf Hf O Hf O O O O Hf O Hf O O O Li Li Ce Ce O O Ce O Li O Ce O O O O O O Li", "tags": "101110010000011110111100011001100101111000100010100000101101001000011010121221211211122112111121122211222212222121212122112212211112111222211212111111111111111111", "positions_angstrom": [[7.667, 8.792, 11.71], [4.267, 9.809, 8.95], [3.492, 1.482, 11.685], [1.402, 4.878, 12.105], [2.106, 8.312, 13.029], [1.011, 0.326, 6.903], [6.202, 9.382, 7.029], [8.794, 9.779, 12.314], [4.406, 6.244, 7.371], [1.91, 1.123, 5.801], [3.037, 5.492, 7.762], [6.726, 3.792, 5.342], [10.164, 8.204, 6.79], [1.159, 6.518, 10.105], [1.078, 3.473, 14.325], [4.434, 8.363, 11.701], [7.599, 2.196, 11.683], [7.624, 4.59, 7.76], [2.237, 9.261, 10.568], [8.052, 7.273, 16.768], [0.635, 0.751, 15.02], [3.559, 4.469, 13.879], [8.337, 10.475, 8.02], [10.288, 6.881, 9.331], [7.386, 8.302, 9.068], [1.884, 4.047, 9.552], [10.18, 2.392, 11.603], [5.408, 3.419, 7.623], [9.9, 5.67, 8.325], [3.03, 9.073, 12.002], [7.745, 7.061, 18.387], [10.489, 1.35, 7.608], [3.357, 1.663, 6.328], [2.086, 5.311, 10.649], [8.288, 2.269, 6.688], [2.516, 2.613, 12.276], [3.076, 3.722, 19.06], [7.19, 5.594, 18.677], [7.631, 7.664, 10.558], [9.252, 4.658, 5.838], [2.946, 2.609, 7.609], [0.332, 9.541, 6.177], [3.358, 0.123, 12.521], [2.288, 4.052, 7.937], [7.985, 3.82, 6.37], [8.599, 2.178, 9.324], [8.923, 1.731, 10.857], [4.647, 9.438, 7.409], [2.797, 10.252, 9.452], [0.233, 6.815, 6.155], [1.908, 10.267, 8.127], [6.268, 4.406, 8.613], [8.918, 1.454, 7.926], [4.84, 5.424, 6.006], [2.188, 3.92, 13.246], [10.433, 8.205, 8.404], [6.606, 6.549, 11.05], [6.301, 3.749, 10.043], [7.622, 9.087, 7.683], [9.161, 6.983, 10.491], [4.16, 0.255, 6.556], [5.475, 5.844, 8.58], [6.251, 3.015, 11.453], [4.175, 7.852, 7.162], [10.364, 5.351, 6.793], [8.543, 8.26, 6.63], [1.026, 4.237, 6.936], [7.412, 4.595, 13.69], [3.606, 5.595, 10.943], [4.233, 2.712, 5.412], [9.13, 0.144, 10.941], [5.255, 3.833, 6.027], [2.873, 1.23, 10.18], [7.251, 0.666, 23.55], [10.123, 0.553, 16.922], [7.254, 4.165, 23.56], [2.0, 0.664, 23.551], [8.158, 0.053, 17.603], [3.296, 9.406, 23.182], [5.225, 0.955, 17.677], [10.2, 7.758, 17.122], [10.021, 2.414, 21.791], [3.42, 9.187, 17.888], [4.579, 7.42, 14.476], [3.44, 1.835, 15.747], [9.693, 7.666, 23.603], [7.299, 5.912, 21.599], [4.705, 2.247, 19.208], [5.621, 3.919, 19.974], [7.296, 9.416, 21.593], [5.232, 5.203, 18.493], [0.612, 9.418, 17.852], [2.787, 9.392, 15.404], [5.951, 9.281, 16.516], [7.3, 2.422, 21.597], [0.782, 2.053, 17.549], [1.91, 5.834, 19.465], [2.048, 5.91, 21.599], [3.298, 2.41, 23.185], [7.252, 7.667, 23.552], [6.502, 10.062, 18.521], [5.142, 6.288, 16.706], [8.548, 9.412, 23.177], [4.768, 9.408, 21.791], [0.634, 0.664, 22.077], [8.548, 2.412, 23.181], [5.939, 0.769, 19.983], [8.548, 5.913, 23.184], [3.297, 5.908, 23.186], [0.633, 7.663, 22.078], [4.441, 7.66, 23.609], [4.233, 0.026, 16.186], [4.446, 4.158, 23.611], [5.77, 0.931, 14.992], [5.882, 7.66, 22.081], [1.31, 7.727, 19.956], [4.77, 5.91, 21.798], [0.893, 9.21, 14.425], [2.0, 7.66, 23.554], [0.637, 4.163, 22.081], [0.675, 0.6, 19.939], [1.991, 9.628, 19.429], [9.693, 0.66, 23.602], [10.02, 9.414, 21.786], [8.804, 1.608, 15.722], [4.441, 0.655, 23.604], [2.05, 2.42, 21.598], [5.136, 3.525, 17.4], [9.268, 7.161, 18.914], [6.675, 8.118, 18.999], [7.522, 10.392, 15.328], [5.887, 4.162, 22.085], [3.086, 1.027, 19.378], [1.518, 2.443, 19.397], [9.612, 9.327, 15.777], [4.773, 2.412, 21.798], [2.046, 9.411, 21.595], [9.696, 4.161, 23.605], [5.882, 0.66, 22.079], [6.192, 4.142, 12.617], [6.368, 7.428, 15.445], [2.003, 4.162, 23.559], [0.632, 4.242, 19.923], [10.021, 5.913, 21.795], [8.704, 5.58, 20.216], [1.281, 2.537, 10.661], [3.09, 7.406, 16.54], [4.932, 6.492, 12.491], [8.912, 4.479, 13.17], [0.93, 7.511, 15.478], [5.067, 3.067, 15.31], [1.264, 6.435, 17.634], [10.039, 5.707, 12.285], [3.686, 6.43, 18.842], [9.679, 2.344, 13.942], [10.094, 9.063, 12.887], [7.278, 8.762, 14.336], [6.88, 6.058, 14.046], [4.994, 2.032, 11.606], [7.191, 3.547, 14.892], [8.38, 0.42, 13.442], [1.66, 2.287, 15.807]]}, "run_times": ["melt and quench of 2 cells with the learned potential PET-MAD, 64 runs (162 atoms): 2,129 to 5,358 s each on 4 vCPUs (AMD EPYC, Intel Xeon).", "r²SCAN relaxation, 128 runs (162 atoms): 332 to 5,263 s each on 16 vCPUs (AMD EPYC, Intel Xeon).", "HSE06 single point, 4 runs (162 atoms): 456 to 1,578 s each on 16 vCPUs (AMD EPYC, Intel Xeon)."]}